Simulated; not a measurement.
{"material": "amorphous Ge₂₀As₇Te₄₄Se₂₉", "family": "selector and phase-change alloys", "design": {"base": "Te", "second": "Ge", "second_percent": 20, "third": "Se", "third_percent": 29, "fourth": "As", "fourth_percent": 7}, "nominal_atomic_percent": {"As": 7.0, "Ge": 20.0, "Se": 29.0, "Te": 44.0}, "method": "A learned potential (a NEP) cooled 6 melts of about 100 atoms (starting temperature 1200 K) at 0.7 K/ps, under 0.3 GPa, and another, PET-MAD, annealed them. r²SCAN+rVV10 then relaxed each glass's atoms and volume at 0 K. The melts were cooled under a load, which was chosen to bring six trial glasses near their measured densities. So fast a quench leaves more disorder than a real glass has, and the composition may really crystallise or unmix. VASP then calculated the cells in r²SCAN+rVV10 at one k-point, without spin. A cell counts as relaxed if no force is over 0.15 eV/Å. A learned potential proposes how the ions follow a strain or a field, and directions in which it slides are pinned. That can leave one cell's modulus a fifth too high. The moduli are Voigt's averages, an upper bound. Neighbours are counted within 0.4 Å of the sum of their covalent radii but not across four-membered rings, and their means are over the atoms. The mean bond length averages each kind of bond's median. The formation energy is from the elements' crystals and molecules, whose runs had their own cutoff and k-meshes, with no correction. The electrons' responses are plain r²SCAN's. The spectrum is of independent electrons on a finer mesh, with the empty bands raised by HSE06's shift. Tauc's line is fitted where α is 100,000 to 400,000 per cm. The index is at 1550 nm, from that spectrum alone. The index leaves out the defects' absorption, below the Tauc gap or under 0.25 eV in r²SCAN. A nearly gapless cell's index can be a fifth from the others'.", "check_against_measurements": {"summary": "Against measurements on chalcogenide films and glasses, this method's mean error, and its root-mean-square error in a change, were: density 3% low and 4% (32 cases, and 1 with no value); Young's modulus 14% low and 20% (32 cases); index 7% high and 11% (18 cases); dielectric constant κ 4% high and 24% (8 cases, and 2 with no value); Tauc gap 22% low and 29% (27 cases). Over amorphous materials of all sorts, they were 1% high and 2% for 50 bond lengths, and 1% high and 13% for 53 coordination numbers. Between like materials the Tauc gap did no better than predicting no change. There were too few cases to judge dielectric constant κ. No formation energy or thermal conductivity was compared.", "properties": {"density": {"bar": "met", "least_change_taken_as_resolved": "10%"}, "Young's modulus": {"bar": "missed, with an error in a change of 20%, against a bar of 13% and 44% for predicting no change", "least_change_taken_as_resolved": "22%"}, "refractive index": {"bar": "missed, with an error in a change of 11%, against a bar of 3.5% and 22% for predicting no change", "least_change_taken_as_resolved": "13%"}, "mean bond length": {"bar": "missed, with an error in a change of 2.7% among films, against a bar of 2% and 22% for predicting no change", "least_change_taken_as_resolved": "4%"}, "mean coordination number": {"bar": "missed, with an error in a change of 13% (15% among films), against a bar of 10% and 69% for predicting no change", "least_change_taken_as_resolved": "17%"}}, "failed": {"Tauc gap, between like materials": "an error in a change of 29%, against a bar of 9% and 24% for predicting no change"}}, "remarks": ["Tauc's line is fitted to the cells' mean r²SCAN spectrum of independent electrons, raised by that much, where α is 100,000 to 400,000 cm⁻¹."], "density_g_per_cm3": {"mean": 4.925, "standard_error": 0.041, "cells": 6}, "youngs_modulus_gpa": {"mean": 17.249, "standard_error": 0.645, "cells": 6}, "refractive_index": {"mean": 3.288, "standard_error": 0.076, "cells": 4}, "static_dielectric_constant": {"mean": 15.69, "standard_error": 1.142, "cells": 4}, "tauc_gap_ev": {"mean": 1.005, "standard_error": 0.079, "cells": 4}, "mean_coordination": {"mean": 2.51, "standard_error": 0.015, "cells": 6}, "mean_bond_length_angstrom": {"mean": 2.554, "standard_error": 0.004, "cells": 6}, "formation_energy_ev_per_atom": {"mean": -0.033, "standard_error": 0.001, "cells": 6}, "reuss_lower_bound_on_youngs_modulus_gpa": 15.343, "neighbours": {"As": {"As": {"number": 0.19, "median_distance_angstrom": 2.496}, "Ge": {"number": 0.19, "median_distance_angstrom": 2.484}, "Se": {"number": 1.071, "median_distance_angstrom": 2.42}, "Te": {"number": 1.548, "median_distance_angstrom": 2.645}}, "Ge": {"As": {"number": 0.067, "median_distance_angstrom": 2.484}, "Ge": {"number": 0.117, "median_distance_angstrom": 2.497}, "Se": {"number": 2.275, "median_distance_angstrom": 2.388}, "Te": {"number": 1.508, "median_distance_angstrom": 2.621}}, "Se": {"As": {"number": 0.259, "median_distance_angstrom": 2.42}, "Ge": {"number": 1.569, "median_distance_angstrom": 2.388}, "Te": {"number": 0.172, "median_distance_angstrom": 2.588}}, "Te": {"As": {"number": 0.246, "median_distance_angstrom": 2.645}, "Ge": {"number": 0.686, "median_distance_angstrom": 2.621}, "Se": {"number": 0.114, "median_distance_angstrom": 2.588}, "Te": {"number": 1.061, "median_distance_angstrom": 2.79}}}, "spectrum": {"note": "Near and below the gap it includes the defect states that so fast a quench leaves.", "photon_energy_ev": [0.5, 1.0, 1.5, 2.0, 2.5, 3.0, 3.5, 4.0], "epsilon_2": [0.0, 0.034, 3.201, 7.655, 10.254, 10.731, 9.835, 8.944]}, "notes_on_the_results": {"remarks": ["HSE06's highest filled and lowest empty levels at Γ, which may be a defect's, lie 1.19, 1.20, 0.98, 1.25 eV apart in the cells. It puts the six levels on each side of the gap 0.42 eV further apart, on average, than r²SCAN does.", "The cells' own indices are 3.501, 3.207, 3.259, 3.173, and those cells' mean density is 4.902 g/cm³."]}, "run_times": ["melt and quench on a learned NEP in LAMMPS, and an anneal on PET-MAD-S 1.6, 6 runs (99 to 101 atoms): 894 to 1,265 s each on 4 vCPUs (AMD EPYC).", "r²SCAN+rVV10 relaxation in VASP, 6 runs (99 to 101 atoms): 772 to 1,892 s each on 16 vCPUs (AMD EPYC, Intel Xeon).", "r²SCAN response to a field in VASP, 4 runs (99 to 101 atoms): 2,836 to 3,183 s each on 16 vCPUs (AMD EPYC).", "r²SCAN+rVV10 force constants in VASP, 4 runs (99 to 101 atoms): 518 to 872 s each on 16 vCPUs (AMD EPYC, Intel Xeon).", "r²SCAN+rVV10 elastic constants in VASP, 6 runs (99 to 101 atoms): 1,034 to 1,313 s each on 16 vCPUs (AMD EPYC, Intel Xeon).", "HSE06 levels in VASP, 4 runs (99 to 101 atoms): 154 to 253 s each on 16 vCPUs (AMD EPYC, Intel Xeon).", "r²SCAN optical spectrum in VASP, 4 runs (99 to 101 atoms): 630 to 1,113 s each on 16 vCPUs (AMD EPYC)."]}